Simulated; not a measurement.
{"material": "I4/mmm ZrH₂(101) on P6/mmm AlB₂(10-11)", "family": "joints between two conductors", "design": {"substrate": "AlB2", "film": "ZrH2", "fit": 1}, "method": "One abrupt interface between two stoichiometric slabs in vacuum, at 0 K, with the film strained to the substrate. Indices are on the axes of each space group's standard setting. Each crystal was relaxed beforehand in r²SCAN+rVV10 in VASP. The learned potential PET-MAD ranked its faces and endings, and with D3 chose the arrangement, and but for magnetic metals and some other magnets set the film's thinning and inner displacements and each slab's far face, which DFT holds as they are. r²SCAN+rVV10 in our DFT code (PAW, 480 eV, dipole correction) relaxed up to 6 Å on each side of the interface, and the same atoms of each slab alone, for up to three pairs of endings. The values are those of the pair with the highest work of separation less the cost of its two cuts, which is the potential's less what the bare slabs gain in DFT.", "check_against_measurements": {"summary": "The works were compared with published values for 30 pairs. The 6 pairs of solid elements, whose values rest on estimated surface energies, were 0.27 J/m² off (root mean square), but the 24 of a metal on a carbide, nitride or boride, mostly measured as liquid drops and then raised by 28% (the median by which the solid metals' calculated surface energies exceed their liquids' measured surface tensions), were 1.3 J/m² too high on average, and their differences hardly beat predicting none (1.15 against 1.26 J/m²). The work functions of 41 faces, nearly all of elements, were 0.31 eV off, and 0.11 eV too low on average. Works between other compounds, and the distance, are unchecked. About a fifth of the library was added after this comparison: most of its magnets, ordered alloys and semimetals, every crystal of over 24 atoms, and those with Pr, Nd or a noble gas.", "properties": {"work of separation": {"bar": "missed, with an error in a change of 1.18 J/m², against a bar of 0.45 and 1.44 for predicting no change", "least_change_taken_as_resolved": "1.45 J/m²"}, "contact potential": {"bar": "missed, with an error in a change of 0.41 eV, against a bar of 0.30 and 0.82 for predicting no change", "least_change_taken_as_resolved": "0.45 eV"}}}, "warnings": ["Nothing tests how far the two crystals would react in time, or whether this interface could be grown. Other faces, endings or oxygen contents can give very different values."], "substrate": {"formula": "AlB2", "space_group": "P6/mmm", "lattice_lengths_A": [2.988, 2.988, 3.265], "face": "(10-11)", "cells_in_the_ending": 1, "outer_planes_before_relaxing": "B, Al at 0.3 Å, B at 0.7 Å, B at 2.0 Å", "on_the_relaxed_bare_face": "each element's outermost atom lies at a depth of 0.0 Å for Al and 0.0 Å for B", "bare_work_function_eV": 4.51}, "film": {"formula": "ZrH2", "space_group": "I4/mmm", "lattice_lengths_A": [3.508, 3.508, 4.443], "face": "(101)", "cells_in_the_ending": 1, "outer_planes_before_relaxing": "H, Zr at 0.7 Å, H at 1.4 Å, H at 2.8 Å", "on_the_relaxed_bare_face": "each element's outermost atom lies at a depth of 0.0 Å for H and 0.9 Å for Zr", "note": "The lattice lengths are the unstrained crystal's, and the bare levels the strained film's.", "bare_work_function_eV": 3.76}, "fit": "5 cells of ZrH₂(101) on 4 of AlB₂(10-11), with [13-1] along [01-1-1], in 49.8 Å² and 132 atoms; the film is strained by +2.5% and −2.1% in the plane and −0.3% along its normal", "values": {"work_of_separation_J_per_m2": 2.43, "shortest_distance_across_A": 1.96, "contact_potential_eV": -0.75}, "standard_errors": {}, "definitions": {"work_of_separation_J_per_m2": "The energy to part the interface into two relaxed slabs, with the film still strained.", "shortest_distance_across_A": "The shortest distance between an atom of the substrate and one of the film.", "contact_potential_eV": "The film's work function less the substrate's, on the bare faces that join."}, "search": ["the learned potential PET-MAD, with D3's dispersion, relaxed 32 placings, and has a work of separation of 3.12 J/m² for this one", "AlB₂ ends, before relaxing and in one cell of its face, in B, Al at 0.3 Å, B at 0.7 Å, B at 2.0 Å", "ZrH₂ ends, before relaxing and in one cell of its face, in H, Zr at 0.7 Å, H at 1.4 Å, H at 2.8 Å"], "other_endings": [], "bonding": "shortest distance across 1.96 Å (H–Al, the film's atom first); contacts within 1.17 times their covalent radii and 0.7 Å of both atoms' shortest: Zr–B 22.1 per nm² at 2.39–2.90 Å, Zr–Al 4.0 per nm² at 2.85–2.91 Å", "structure": {"cell_A": [[-4.482, 4.166, 0.0], [-7.471, -4.166, 0.0], [0.0, 0.0, 35.84]], "symbols": "B Al B B Al B B Al B B Al B B Al B B Al B B Al B B Al B B Al B B Al B B Al B B Al B B Al B B Al B B Al B B Al B B Al B B Al B B Al B B Al B B Al B B Al B B Al B B Al B H Zr H H Zr H H Zr H H Zr H H Zr H H Zr H H Zr H H Zr H H Zr H H Zr H H Zr H H Zr H H Zr H H Zr H H Zr H H Zr H H Zr H H Zr H H Zr H H Zr H", "substrate_atoms": 72, "positions_from_the_learned_potential_A": [[-4.49, -2.19, 6.98], [-7.48, 0.31, 7.12], [-2.99, -1.58, 7.49], [-2.99, -0.5, 8.87], [-4.48, -2.27, 9.21], [-7.47, 0.05, 9.51], [-7.47, 1.16, 10.85], [-2.99, -0.66, 11.2], [-4.48, -2.47, 11.54], [-4.48, -1.4, 12.89], [-7.47, 0.95, 13.22], [-2.99, -0.86, 13.56], [-8.95, 0.19, 14.9], [-4.48, -1.61, 15.18], [-7.45, 0.76, 15.58], [-7.48, 1.9, 16.89], [-8.85, 0.01, 17.32], [-4.52, -1.72, 17.33], [-5.98, 1.98, 6.98], [-4.49, 0.31, 7.12], [-4.48, 2.59, 7.49], [-4.48, 3.67, 8.87], [-5.98, 1.89, 9.21], [-4.48, 0.05, 9.51], [-4.48, 1.16, 10.85], [-4.48, 3.51, 11.2], [-5.98, 1.69, 11.54], [-5.98, 2.77, 12.89], [-4.49, 0.97, 13.21], [-4.49, 3.31, 13.54], [-5.96, 0.26, 14.88], [-5.98, 2.61, 15.26], [-4.49, 0.86, 15.55], [-4.51, 1.9, 17.01], [-5.99, -0.06, 17.16], [-6.03, 2.55, 17.6], [-2.99, 1.98, 6.98], [-1.5, 0.31, 7.12], [-8.97, -1.58, 7.49], [-8.96, -0.5, 8.87], [-2.99, 1.89, 9.21], [-1.49, 0.05, 9.51], [-1.49, 1.16, 10.85], [-8.96, -0.66, 11.2], [-2.99, 1.69, 11.54], [-2.99, 2.77, 12.89], [-1.5, 0.96, 13.2], [-8.96, -0.86, 13.54], [-3.0, 0.27, 14.88], [-2.98, 2.59, 15.27], [-1.51, 0.83, 15.5], [-8.97, -2.36, 16.95], [-3.1, 0.03, 17.13], [-2.96, 2.39, 17.71], [-7.47, -2.19, 6.98], [-10.46, 0.31, 7.12], [-5.98, -1.58, 7.49], [-5.97, -0.5, 8.87], [-7.47, -2.27, 9.21], [-10.46, 0.05, 9.51], [-5.98, -3.01, 10.85], [-5.98, -0.66, 11.2], [-7.47, -2.47, 11.54], [-7.47, -1.4, 12.89], [-5.98, -3.22, 13.2], [-5.97, -0.85, 13.55], [-7.49, -3.95, 14.87], [-7.48, -1.6, 15.24], [-10.46, 0.75, 15.49], [-5.98, -2.34, 16.78], [-11.82, 0.02, 17.19], [-7.45, -1.87, 17.56], [-4.25, -0.54, 28.86], [-6.09, -1.1, 28.0], [-2.6, 0.02, 27.37], [-6.38, -1.06, 25.99], [-2.9, 0.06, 25.24], [-4.78, -0.49, 24.56], [-3.08, 0.06, 23.16], [-4.94, -0.47, 22.48], [-6.82, -1.0, 21.85], [-4.96, -0.45, 20.38], [-4.73, 1.52, 19.55], [-3.3, 0.09, 19.16], [-6.35, -3.04, 28.86], [-0.71, 0.57, 28.0], [-4.69, -2.48, 27.37], [-1.0, 0.61, 25.99], [-4.99, -2.44, 25.24], [-6.87, -2.99, 24.56], [-5.2, -2.41, 23.18], [-7.1, -2.96, 22.53], [-1.45, 0.67, 21.69], [-7.2, -2.96, 20.45], [-6.88, -0.99, 19.78], [-5.42, -2.43, 19.49], [-5.45, 2.79, 28.86], [-7.28, 2.23, 28.0], [-3.8, 3.36, 27.37], [-7.57, 2.27, 25.99], [-4.09, 3.4, 25.24], [-5.97, 2.84, 24.56], [-4.3, 3.4, 23.18], [-6.15, 2.87, 22.44], [-3.53, -1.84, 21.7], [-6.21, 2.91, 20.36], [-1.46, 0.76, 19.42], [-4.54, 3.53, 19.32], [-7.54, 0.29, 28.86], [-9.37, -0.26, 28.0], [-5.89, 0.86, 27.37], [-9.67, -0.23, 25.99], [-6.18, 0.9, 25.24], [-8.06, 0.34, 24.56], [-6.36, 0.93, 23.16], [-8.24, 0.4, 22.55], [-10.1, -0.17, 21.91], [-8.3, 0.41, 20.5], [-3.5, -1.94, 19.49], [-6.57, 0.87, 19.32], [-2.16, 1.96, 28.86], [-3.99, 1.4, 28.0], [-7.98, -1.64, 27.37], [-4.29, 1.44, 25.99], [-8.28, -1.6, 25.24], [-2.68, 2.01, 24.56], [-8.49, -1.57, 23.19], [-2.88, 2.01, 22.51], [-4.72, 1.48, 21.73], [-2.95, 1.98, 20.47], [-10.2, -0.21, 19.87], [-8.74, -1.49, 19.67]], "relaxed_positions_A": [[-4.49, -2.19, 6.98], [-7.48, 0.31, 7.12], [-2.99, -1.58, 7.49], [-2.99, -0.5, 8.87], [-4.48, -2.27, 9.21], [-7.47, 0.05, 9.51], [-7.47, 1.16, 10.85], [-2.99, -0.66, 11.2], [-4.48, -2.47, 11.54], [-4.48, -1.4, 12.89], [-7.46, 0.95, 13.23], [-2.99, -0.85, 13.57], [-8.94, 0.21, 14.9], [-4.48, -1.61, 15.22], [-7.43, 0.73, 15.62], [-7.47, 1.93, 16.89], [-8.83, 0.02, 17.47], [-4.49, -1.73, 17.38], [-5.98, 1.98, 6.98], [-4.49, 0.31, 7.12], [-4.48, 2.59, 7.49], [-4.48, 3.67, 8.87], [-5.98, 1.89, 9.21], [-4.48, 0.05, 9.51], [-4.48, 1.16, 10.85], [-4.48, 3.51, 11.2], [-5.98, 1.69, 11.54], [-5.98, 2.77, 12.89], [-4.49, 0.98, 13.23], [-4.49, 3.31, 13.55], [-5.95, 0.24, 14.9], [-5.95, 2.61, 15.32], [-4.49, 0.83, 15.59], [-4.53, 1.88, 17.07], [-5.95, -0.08, 17.35], [-6.05, 2.58, 17.64], [-2.99, 1.98, 6.98], [-1.5, 0.31, 7.12], [-8.97, -1.58, 7.49], [-8.96, -0.5, 8.87], [-2.99, 1.89, 9.21], [-1.49, 0.05, 9.51], [-1.49, 1.16, 10.85], [-8.96, -0.66, 11.2], [-2.99, 1.69, 11.54], [-2.99, 2.77, 12.89], [-1.49, 0.97, 13.23], [-8.95, -0.85, 13.55], [-2.99, 0.28, 14.9], [-2.95, 2.59, 15.32], [-1.49, 0.82, 15.55], [-8.97, -2.35, 17.0], [-3.1, 0.03, 17.22], [-2.98, 2.39, 17.75], [-7.47, -2.19, 6.98], [-10.46, 0.31, 7.12], [-5.98, -1.58, 7.49], [-5.97, -0.5, 8.87], [-7.47, -2.27, 9.21], [-10.46, 0.05, 9.51], [-5.98, -3.01, 10.85], [-5.98, -0.66, 11.2], [-7.47, -2.47, 11.54], [-7.47, -1.4, 12.89], [-5.97, -3.23, 13.21], [-5.97, -0.85, 13.56], [-7.48, -3.95, 14.89], [-7.47, -1.6, 15.29], [-10.44, 0.75, 15.52], [-5.97, -2.32, 16.82], [-11.83, 0.03, 17.3], [-7.43, -1.87, 17.64], [-4.22, -0.5, 28.96], [-6.05, -1.05, 28.1], [-2.57, 0.07, 27.46], [-6.35, -1.02, 26.08], [-2.86, 0.11, 25.33], [-4.74, -0.45, 24.66], [-3.08, 0.1, 23.25], [-4.97, -0.42, 22.58], [-6.84, -0.97, 21.99], [-5.03, -0.39, 20.49], [-4.83, 1.55, 19.64], [-3.37, 0.13, 19.16], [-6.31, -3.0, 28.96], [-0.67, 0.61, 28.1], [-4.66, -2.43, 27.46], [-0.97, 0.65, 26.08], [-4.96, -2.39, 25.33], [-6.84, -2.94, 24.66], [-5.21, -2.36, 23.28], [-7.14, -2.94, 22.63], [-1.49, 0.7, 21.8], [-7.25, -2.91, 20.57], [-6.99, -0.92, 19.93], [-5.52, -2.36, 19.54], [-5.42, 2.84, 28.96], [-7.25, 2.28, 28.1], [-3.76, 3.4, 27.46], [-7.54, 2.32, 26.08], [-4.06, 3.44, 25.33], [-5.94, 2.89, 24.66], [-4.31, 3.43, 23.27], [-6.18, 2.91, 22.51], [-3.57, -1.78, 21.82], [-6.26, 2.93, 20.44], [-1.54, 0.79, 19.55], [-4.6, 3.57, 19.29], [-7.51, 0.34, 28.96], [-9.34, -0.22, 28.1], [-5.86, 0.9, 27.46], [-9.63, -0.18, 26.08], [-6.15, 0.94, 25.33], [-8.03, 0.39, 24.66], [-6.37, 0.96, 23.26], [-8.29, 0.44, 22.63], [-10.14, -0.11, 21.98], [-8.39, 0.46, 20.6], [-3.61, -1.88, 19.6], [-6.66, 0.87, 19.21], [-2.13, 2.0, 28.96], [-3.96, 1.45, 28.1], [-7.95, -1.6, 27.46], [-4.25, 1.48, 26.08], [-8.24, -1.56, 25.33], [-2.65, 2.05, 24.66], [-8.51, -1.53, 23.28], [-2.91, 2.05, 22.57], [-4.74, 1.51, 21.82], [-3.02, 2.04, 20.54], [-10.29, -0.16, 19.92], [-8.81, -1.4, 19.49]], "largest_force_eV_per_A": 0.055}, "run_times": ["structure search with the learned potential PET-MAD and D3 (132 atoms): 249 s on 16 vCPUs (AMD EPYC).", "r²SCAN+rVV10 relaxation of a slab in our DFT code, 3 runs (60 to 132 atoms): 50 to 142 s each on 16 vCPUs (AMD EPYC, Intel Xeon).", "r²SCAN+rVV10 single point of a slab in our DFT code, 3 runs (60 to 132 atoms): 33 to 110 s each on 16 vCPUs (Intel Xeon)."]}